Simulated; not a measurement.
{"formula": "Cu2C4N2H3SCl", "space_group": "P-1", "property": "electric field gradients and quadrupole couplings", "method": {"name": "r²SCAN+rVV10", "program": "dft", "known_error": "In our tests on 74 crystals, 83 quadrupole couplings of various elements lay typically 10% from the measured ones, and within 25% four times in five, though small ones can be far off."}, "notes": ["The gradients are for atoms at rest. Vzz is the tensor's principal value of largest size. A coupling is the size of eQVzz/h, for the isotope's tabulated quadrupole moment Q (Stone, IAEA, INDC(NDS)-0833, 2021). A site's number counts its element's sites in the structure's order.", "Our tests had no ²H, and no ¹⁴N in a molecule. Where water or a CH₃, NH₃ or NH₄ group turns, a measured coupling is an average, and can be far smaller.", "The remaining notes are on the crystal's structure and ground state.", "r²SCAN binds monovalent Cu in halides too weakly against divalent Cu and the metal, by 0.3 to 0.5 eV for each Cu atom in our tests against measurement. So it makes the real CuCl, CuBr and CuI unstable, and halides with less Cu too stable.", "r²SCAN+rVV10 puts Cu's and Ag's filled d levels too high, so such a compound's gap is typically 0.6 to 1.1 eV too narrow, and can close."], "caution": "Some of these results are doubtful; see the notes after them.", "values": {"sites": {"Cu1": {"Vzz_1e21_V_per_m2": -7.58, "asymmetry": 0.33, "Vzz_axis": "along its bonds to N and S", "isotope": "63Cu", "quadrupole_coupling_size_MHz": 40.3, "highest_NQR_line_MHz": 20.5}, "Cu2": {"Vzz_1e21_V_per_m2": -5.72, "asymmetry": 0.17, "Vzz_axis": "towards a neighbouring N", "isotope": "63Cu", "quadrupole_coupling_size_MHz": 30.4, "highest_NQR_line_MHz": 15.3}, "C1": {"Vzz_1e21_V_per_m2": 2.71, "asymmetry": 0.19}, "C2": {"Vzz_1e21_V_per_m2": 3.63, "asymmetry": 0.83}, "C3": {"Vzz_1e21_V_per_m2": 1.48, "asymmetry": 0.24}, "C4": {"Vzz_1e21_V_per_m2": 3.75, "asymmetry": 0.78}, "N1": {"Vzz_1e21_V_per_m2": -5.63, "asymmetry": 0.23, "isotope": "14N", "quadrupole_coupling_size_MHz": 2.78, "highest_NQR_line_MHz": 2.24}, "N2": {"Vzz_1e21_V_per_m2": -6.04, "asymmetry": 0.16, "isotope": "14N", "quadrupole_coupling_size_MHz": 2.98, "highest_NQR_line_MHz": 2.36}, "H1": {"Vzz_1e21_V_per_m2": 2.75, "asymmetry": 0.08, "isotope": "2H", "quadrupole_coupling_size_MHz": 0.19, "highest_NQR_line_MHz": 0.146}, "H2": {"Vzz_1e21_V_per_m2": 2.71, "asymmetry": 0.06, "isotope": "2H", "quadrupole_coupling_size_MHz": 0.187, "highest_NQR_line_MHz": 0.143}, "H3": {"Vzz_1e21_V_per_m2": 2.73, "asymmetry": 0.05, "isotope": "2H", "quadrupole_coupling_size_MHz": 0.189, "highest_NQR_line_MHz": 0.144}, "S": {"Vzz_1e21_V_per_m2": 16.6, "asymmetry": 0.27, "isotope": "33S", "quadrupole_coupling_size_MHz": 27.9, "highest_NQR_line_MHz": 14.1}, "Cl": {"Vzz_1e21_V_per_m2": 4.31, "asymmetry": 0.26, "isotope": "35Cl", "quadrupole_coupling_size_MHz": 8.52, "highest_NQR_line_MHz": 4.31}}}, "structure": {"cell": {"a": 3.779, "b": 8.018, "c": 10.191, "alpha": 96.66, "beta": 92.84, "gamma": 95.11}, "sites": [["Cu", "2i", 0.0455, 0.429, 0.3782], ["Cu", "2i", 0.3607, 0.8982, 0.6091], ["C", "2i", 0.0073, 0.2432, 0.9082], ["C", "2i", 0.0787, 0.6284, 0.1634], ["C", "2i", 0.1319, 0.2346, 0.6496], ["C", "2i", 0.1678, 0.112, 0.8422], ["N", "2i", 0.0144, 0.6308, 0.292], ["N", "2i", 0.2286, 0.1059, 0.7134], ["H", "2i", 0.0457, 0.7537, -0.0119], ["H", "2i", 0.2027, 0.5195, 0.1206], ["H", "2i", 0.2517, 0.007, 0.8903], ["S", "2i", 0.1914, 0.2217, 0.481], ["Cl", "2i", 0.4637, 0.7237, 0.7907]], "relaxed_in": "r²SCAN+rVV10", "starting_structure": "a measured one from the Crystallography Open Database"}, "ground_state": {"method": "r²SCAN+rVV10", "program": "dft", "energy_above_hull_meV_per_atom": 231, "magnetic_order": "none"}, "notes_on_the_results": {"notes": ["By Löwdin's projections, Cu1's d orbitals hold 9.76 electrons, and dxy + dx²−y² − (dxz + dyz)/2 − dz² is +0.16, with z along the axis of Vzz; Cu2's d orbitals hold 9.77 electrons, and dxy + dx²−y² − (dxz + dyz)/2 − dz² is +0.05, with z along the axis of Vzz. These counts move charge from anions to cations, so they compare only between sites with like neighbours, and to about 0.03 electron. A positive imbalance makes Vzz more positive, but uneven p orbitals, which aren't counted, often outweigh it.", "Where the asymmetry is near 1, Vzz's sign and axis say little."]}, "run_times": {"this_property": ["r²SCAN+rVV10 single point with electric field gradients (26 atoms, 144 k-points): 22 s on 16 vCPUs (AMD EPYC).", "r²SCAN+rVV10 single point (26 atoms, 144 k-points): 32 s on 16 vCPUs (AMD EPYC).", "Together these used 14 vCPU-minutes."]}}